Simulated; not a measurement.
{"formula": "Rh2NiSn", "space_group": "Fm-3m", "property": "relaxed structure and formation energy", "method": {"name": "r²SCAN", "program": "dft", "known_error": "On magnetic metals in our tests, it missed measured formation enthalpies by 0.08 eV per atom and volumes by 2% on average."}, "notes": ["A learned potential took the relaxation's first steps, and DFT finished it. No distortion of lower symmetry was looked for, except any that an order of spins or orbitals brings, so the crystal may be unstable against one.", "The hull is built from a list of measured and predicted phases of these elements, in the same method. Most of those were relaxed by a learned potential and then loosely by DFT, which in a few left the potential's cell as it was.", "In our tests the cohesive energies of 22 transition metals missed by 0.4 eV per atom on average, and a compound carries its elements' errors in proportion.", "The states at the Fermi level are averaged over about 0.1 eV.", "The formation energy is relative to fcc Rh, ferromagnetic fcc Ni and grey Sn.", "A real form can lie above another if it is made at high pressure or temperature. DFT can also misrank two forms, as r²SCAN puts rutile above anatase, and hcp Co above bcc.", "r²SCAN puts grey tin, the reference for Sn, about 0.1 eV per atom too far below white tin, the metal (against the real difference in Mehl et al., arXiv:2010.07168). So a metal's formation energy can be about 0.1 eV too high for each Sn atom, as our fit to measured intermetallics also finds, with a wide scatter. That changes its energy above the hull only where elemental Sn is a competing phase.", "r²SCAN can give a metal moments that are too large, or that the real one lacks, and can choose the wrong order."], "caution": "Some of these results are doubtful; see the notes after them.", "values": {"formation_energy_eV_per_atom": -0.28, "energy_above_hull_meV_per_atom": 7, "cohesive_energy_eV_per_atom": 4.98, "band_gap_eV": 0.0, "states_at_fermi_level_per_eV_per_atom": 0.52, "unenhanced_sommerfeld_coefficient_mJ_per_K2_per_mol_of_atoms": 1.23, "density_g_per_cm3": 10.94, "volume_Å3_per_atom": 14.54, "magnetic_order": "antiferromagnetic", "kind_of_order_is_decided_in_this_method": true, "net_moment_μB_per_formula_unit": 0.0, "formation_energy_with_spin_orbit_eV_per_atom": -0.277, "band_gap_with_spin_orbit_eV": 0.0, "states_at_fermi_level_with_spin_orbit_per_eV_per_atom": 0.53, "dimensions_of_bonding": 3, "is_polar": false, "nearest_neighbours_Å": {"Rh–Ni": 2.66, "Rh–Sn": 2.66}, "neighbours": {"Rh": "4 Sn at 2.66 Å, 4 Ni at 2.66 Å and 6 Rh at 3.08 Å", "Ni": "8 Rh at 2.66 Å and 6 Sn at 3.08 Å", "Sn": "8 Rh at 2.66 Å and 6 Ni at 3.08 Å"}, "lowest_mixture_of_other_formulas": [{"formula": "Rh2Sn", "space_group": "Pnma", "share_of_atoms": 0.75, "formation_energy_eV_per_atom": -0.373, "structure_is_from": "the Materials Project"}, {"formula": "Ni", "share_of_atoms": 0.25}], "energy_above_that_mixture_meV_per_atom": 0}, "measured": ["Measured at an unlisted temperature: a = 6.136 Å (Suits, Solid State Communications 18, 423, 1976; COD 1522972). The relaxed volume is 0.7% larger.", "Measured: saturation moment per atom 0.15 μB (L2_1 Heusler, 4.2 K, in 66 kOe field).", "Measured: volume 14.44 Å³/atom (diffraction)."], "structure": {"cell": {"a": 6.15}, "sites": [["Rh", "8c", 0.25, 0.25, 0.25], ["Ni", "4a", 0, 0, 0], ["Sn", "4b", 0.5, 0.5, 0.5]], "relaxed_in": "r²SCAN", "before_relaxation": {"source": "a measured one from the Crystallography Open Database", "space_group": "Fm-3m", "cell": {"a": 6.136}, "sites": [["Rh", "8c", 0.25, 0.25, 0.25], ["Ni", "4a", 0, 0, 0], ["Sn", "4b", 0.5, 0.5, 0.5]]}}, "notes_on_the_results": {"notes": ["The values with spin–orbit coupling rest on a further run, with no atom moved and the spins started along c. All the others leave it out. The coupling's change in the states at the Fermi level is only rough, above all near a band's edge, since its tetrahedra aren't corrected for the bands' curvature.", "The crystal lies 7 meV per atom above another structure of this formula, one built by analogy with a form of Rh₂FeSn, in space group I4/mmm. That structure has a formation energy of −0.287 eV per atom and 14.5 Å³ per atom, and is listed with 4 atoms in its primitive cell. On its own mesh of k-points, that structure's gap is zero in r²SCAN.", "The relaxed crystal is itself among the listed phases, one from the Materials Project, and the Materials Project or the COD lists a sample in its space group.", "A non-collinear magnetic order, of which none was calculated, is likely to be lower.", "In its magnetic order, a distortion shifts atoms by up to 0.05 Å, which is averaged out in the structure that is given."]}, "run_times": {"relaxation_and_ground_state": ["r²SCAN single point, 9 runs: from 2 s (4 atoms, 9×9×9 k-mesh, light settings) to 1.8 min (8 atoms, 864 k-points, spin-polarised) on 4 vCPUs, summing to 4.1 min.", "r²SCAN single point, 2 runs (16 atoms, spin-polarised): 25 s (256 k-points, light settings) and 84 s (1,024 k-points) on 16 vCPUs.", "r²SCAN relaxation, 3 runs (spin-polarised): from 25 s (4 atoms, 9×9×9 k-mesh, 4 steps) to 3.5 min (8 atoms, 360 k-points, 8 steps) on 4 vCPUs, summing to 5.7 min.", "r²SCAN relaxation, 3 runs (spin-polarised): from 25 s (4 atoms, 15×15×15 k-mesh, 4 steps) to 65 s (16 atoms, 200 k-points, 6 steps) on 16 vCPUs (AMD EPYC), summing to 2.2 min.", "r²SCAN single point, 5 runs (spin-polarised): from 35 s (8 atoms, 512 k-points, light settings) to 5.2 min (16 atoms, 432 k-points) on 4 vCPUs (Intel Xeon), summing to 9.5 min.", "r²SCAN relaxation, 2 runs (16 atoms, 196 k-points, spin-polarised): 5.2 min (6 steps) and 9.8 min (10 steps) on 4 vCPUs (Intel Xeon).", "r²SCAN single point with band energies (16 atoms, 432 k-points, bands at 111 k-points, spin-polarised): 2.8 min on 4 vCPUs (Intel Xeon).", "r²SCAN single point with density of states (16 atoms, 100 k-points, 800-point k-mesh for the density of states, spin-polarised): 87 s on 4 vCPUs (Intel Xeon).", "r²SCAN+SOC single point with density of states (16 atoms, 100 k-points, 800-point k-mesh for the density of states): 33 min on 16 vCPUs (Intel Xeon).", "Together these used 12 vCPU-hours."]}}